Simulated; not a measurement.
{"material": "amorphous Ta₆₁Ti₂₆La₁₃ oxide", "nominal_atomic_percent": {"La": 4.01, "O": 69.14, "Ta": 18.83, "Ti": 8.02}, "how_its_cells_were_made": "The learned potential PET-MAD-S 1.6 cooled 6 melts of about 99 atoms (starting temperature 3800 to 4400 K) at 85 to 97 K/ps, with its pressure corrected to DFT's, to 45% of their starting temperature, and then to 300 K in a few ps. VASP, in r²SCAN+rVV10 without spin, then relaxed each glass's atoms and volume at 0 K. Springs kept the hot anions from pairing. So fast a quench leaves more disorder than a real glass has, and the composition may really crystallise or unmix.", "cell": "Number 6 of 6. One cell's values scatter about the glass's.", "atoms_in_the_cell": {"La": 4, "O": 67, "Ta": 18, "Ti": 8}, "structure": {"method": "A learned potential's quench, last relaxed in r²SCAN+rVV10 by our DFT code.", "cubic_cell_side_angstrom": 10.942, "positions_angstrom": {"La": [[4.2, 4.22, 9.81], [3.28, 4.64, 3.26], [1.02, 6.07, 7.14], [6.38, 9.0, 10.89]], "O": [[7.68, 1.23, 5.14], [7.91, 6.75, 8.86], [5.54, 0.29, 0.12], [10.4, 7.83, 3.45], [0.93, 5.48, 4.03], [2.19, 1.6, 6.96], [3.48, 10.76, 4.74], [10.15, 9.14, 0.95], [5.28, 9.16, 8.63], [6.47, 1.21, 8.24], [6.51, 4.69, 8.94], [2.61, 7.36, 8.29], [9.96, 9.41, 8.88], [0.7, 9.51, 6.8], [2.79, 2.49, 4.41], [3.25, 4.93, 5.53], [1.36, 1.32, 2.14], [10.58, 2.99, 0.17], [6.21, 3.47, 4.86], [5.18, 7.99, 2.05], [1.02, 0.36, 4.99], [8.6, 4.59, 10.83], [7.89, 7.16, 0.66], [4.79, 2.86, 6.96], [5.58, 0.27, 5.95], [8.46, 2.47, 9.39], [2.36, 6.92, 2.07], [10.94, 2.46, 8.34], [10.24, 2.25, 4.98], [1.88, 7.62, 5.37], [5.95, 1.64, 2.92], [9.06, 4.97, 4.76], [6.12, 9.79, 3.62], [0.34, 5.17, 9.76], [2.64, 4.3, 8.04], [3.85, 8.59, 10.67], [8.0, 10.76, 10.42], [7.64, 4.34, 2.55], [9.26, 9.66, 5.05], [7.05, 5.85, 6.08], [9.6, 0.54, 2.93], [10.73, 0.36, 0.1], [9.9, 0.47, 6.74], [3.53, 9.53, 6.94], [4.58, 5.25, 1.41], [2.44, 2.43, 10.23], [10.23, 3.54, 2.64], [1.53, 4.45, 1.35], [9.99, 7.44, 6.76], [5.54, 6.65, 10.49], [2.82, 6.02, 10.55], [5.56, 8.19, 5.56], [3.87, 0.31, 2.43], [8.0, 9.52, 1.85], [0.82, 3.73, 6.09], [7.63, 9.41, 7.17], [0.94, 7.88, 10.55], [7.73, 7.24, 3.43], [9.57, 4.88, 7.93], [5.82, 2.72, 10.87], [5.48, 6.02, 3.86], [1.89, 10.14, 9.36], [10.34, 6.42, 1.34], [1.75, 9.28, 3.6], [8.18, 1.82, 1.02], [3.5, 2.82, 1.57], [7.75, 3.36, 7.01]], "Ta": [[2.08, 9.56, 5.57], [9.62, 9.21, 6.88], [1.44, 2.63, 0.77], [6.55, 2.16, 6.44], [4.02, 6.93, 0.89], [10.6, 4.12, 4.37], [0.97, 6.08, 0.31], [9.09, 7.8, 2.02], [7.03, 5.02, 4.31], [0.25, 9.62, 10.2], [7.04, 1.43, 10.01], [9.15, 0.03, 1.21], [5.8, 9.52, 6.81], [9.94, 3.66, 9.36], [4.9, 1.59, 1.4], [3.28, 8.92, 8.86], [3.04, 3.36, 6.48], [0.37, 1.77, 6.6]], "Ti": [[7.25, 5.91, 10.26], [2.27, 0.9, 3.68], [8.81, 3.54, 1.43], [7.74, 5.27, 7.62], [6.04, 7.86, 3.71], [5.18, 0.23, 3.97], [1.22, 7.54, 3.57], [9.28, 0.53, 4.78]]}}, "density": {"method": "The volume that VASP's r²SCAN+rVV10 gave after the learned potential's quench.", "known_error": "It was 4% from the measured density (root mean square) in 45 oxide glasses and dense films.", "g_per_cm3": 6.68}, "thermal_conductivity": {"method": "Calculated by the harmonic theory of Allen and Feldman, in r²SCAN+rVV10 without spin, by our plane-wave PAW DFT code. That relaxed the cell's atoms again at its volume, to 0.003 eV/Å, and found its force constants by perturbation theory, at 500 eV and Γ. They were interpolated to 4×4×4 wavevectors, with the long-ranged forces of the Born charges. A mode's diffusivity sums its couplings to the others by the heat flux, and we gave that sum's delta function a Gaussian's standard deviation of 1.1 meV, which is four spacings of the lower half of the modes. The modes have Bose–Einstein statistics, and the structure is frozen at every temperature. Anharmonicity, the long free paths of sound waves, any electrons' heat and a film's interfaces are left out.", "known_error": "It usually reads low, and it failed its check on films. For about 55 bulk oxide glasses at room temperature, it gave a median 0.8 of the measured value, and 0.65 to 1.1 for eight in ten. About a quarter of those were measured as diffusivities, which we multiplied by our own heat capacities. For 19 oxide and nitride films the median was 0.8 too, but that range was 0.5 to 1.6, and it predicted the changes between one laboratory's films no better than assuming none. In–Zn and In–Ga–Zn oxides read 0.45 to 0.75, and no oxide of Hf or Zr could be checked. Other temperatures are nearly unchecked, and the cold values can be much lower still, as Si₃N₄'s was at 100 K.", "at_300_k_w_per_m_k": 0.685, "along_x_y_and_z_at_300_k_w_per_m_k": [0.694, 0.635, 0.726], "by_temperature_w_per_m_k": {"100 K": 0.346, "150 K": 0.473, "200 K": 0.566, "250 K": 0.635, "300 K": 0.685, "400 K": 0.751, "500 K": 0.789, "600 K": 0.812}}, "dielectric_response": {"method": "Perturbation theory in r²SCAN+rVV10 by our DFT code, on a shifted 2×2×2 mesh, with the ions' part from the harmonic modes at Γ. One soft mode can dominate that part in a cell.", "known_error": "These weren't themselves checked against measurements. In 356 oxide cells both constants were a median 2% above those of a method in VASP, whose static constant erred by about 25% against measured oxides. That one was 1.6 to 1.8 times too high for five of nine films with much La or Zr, and only 0.4 to 0.6 of the four highest measured constants, those of Nb₂O₅, SrTa₂O₆, LaLuO₃ and a bismuth borate.", "electronic_dielectric_constant": 4.44, "static_dielectric_constant": 21.9, "mean_born_charges_e": {"La": 4.48, "O": -2.47, "Ta": 6.03, "Ti": 4.85}}, "run_times": ["r²SCAN+rVV10 relaxation, perturbation theory with a field and Allen–Feldman sums in our DFT code (97 atoms): 637 s on 16 vCPUs (AMD EPYC)."]}